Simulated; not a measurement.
{"formula": "PdSe2O5", "space_group": "C2/c", "property": "lattice thermal conductivity", "of": {"temperature_K": 600}, "method": {"name": "the phonons' Boltzmann equation with three-phonon, four-phonon and isotope scattering, and wave-like tunnelling between branches, on forces from r²SCAN+rVV10", "program": "The DFT code, phono3py 4.13 and FourPhonon 1.3, with our own scripts for the force constants", "known_error": "In our test of r²SCAN+rVV10 near 300 K on 14 crystals of layers or chains, and none of molecules, it was typically a factor of 1.4 from the measured value, and mostly too high."}, "notes": ["The conductivity is a mean over directions, for the perfect lattice as it is at 0 K, whether or not that survives to this temperature.", "The force constants were fitted to the forces in 86 randomly displaced supercells, with Born charges found by perturbation theory with r²SCAN.", "Across weak bonds the value is the least sure: in three layered crystals, other random supercells moved it by 11 to 24%, and the ratio of the best direction to the worst by up to 37%.", "The strongest bonds set the cubic forces' share, which says little of a loosely held atom.", "The carriers' medians are weighted by the heat that each mode carries, and that of the free path needn't be the product of the other two. These medians follow whichever modes still carry the heat, so more scattering can raise them.", "Branches are counted from the lowest at each wavevector.", "The phonons' mesh has 378 wavevectors, and a listed mode's share of the heat is that of all its equivalent wavevectors together. The modes nearest Γ also stand for the longer waves that the mesh misses, so their shares, and those of the lowest frequencies, depend on the mesh.", "Tunnelling between branches is in the conductivity, and is left out of the shares of the heat and of the medians.", "The grains' walls are taken to scatter every phonon. The values by axis within one grain have the bulk crystal's tunnelling.", "An element's sites are numbered in the order in which the structure lists them.", "Wavevectors q are in the reciprocal axes of the conventional cell.", "The remaining notes are on the crystal's structure and ground state.", "In our tests on compounds of Rh, Ir, Pd, Pt or Au with oxygen or a halogen, the gap in r²SCAN+rVV10 was typically 30 to 50% narrower than HSE06's, which may itself be too wide."], "caution": "Some of these results are doubtful; see the notes after them.", "structure": {"cell": {"a": 12.172, "b": 5.598, "c": 7.065, "beta": 107.59}, "sites": [["Pd", "4a", 0, 0, 0], ["Se", "8f", 0.1397, 0.4115, 0.3208], ["O", "4e", 0, 0.5509, 0.25], ["O", "8f", 0.1296, 0.2299, 0.1266], ["O", "8f", 0.1292, 0.2314, 0.5076]], "relaxed_in": "r²SCAN+rVV10", "starting_structure": "a measured one from the Crystallography Open Database"}, "values": {"conductivity_W_per_m_K": 1.9, "conductivity_by_axis_W_per_m_K": {"a": 1.5, "b": 1.8, "c": 2.6}, "principal_conductivities_W_per_m_K": [1.4, 1.8, 2.6], "isotopically_pure_conductivity_W_per_m_K": 1.9, "conductivity_in_100_nm_grains_W_per_m_K": 1.7, "conductivity_by_axis_within_one_100_nm_grain_W_per_m_K": {"a": 1.2, "b": 1.6, "c": 2.3}, "frequency_below_which_heat_is_carried_in_100_nm_grains_cm-1": {"50%": 48, "90%": 264}, "percent_of_heat_by_the_lowest_three_branches_in_100_nm_grains": 69, "lattice_thermal_diffusivity_mm2_per_s": 0.72, "isochoric_heat_capacity_MJ_per_m3_K": 2.66, "heat_carriers": {"median_free_path_nm": 11, "median_speed_km_per_s": 2.1, "median_lifetime_ps": 5.1, "percent_of_heat_capacity_that_carries_half_the_heat": 1.3}, "frequency_below_which_heat_is_carried_cm-1": {"50%": 42, "90%": 210}, "percent_of_heat_by_frequency_cm-1": {"0 to 50": 59, "50 to 100": 22, "100 to 150": 6, "150 to 200": 2, "200 to 250": 2, "250 to 300": 2, "300 to 350": 1, "350 to 400": 1, "over 400": 5}, "percent_of_heat_by_branch": {"1": 26, "2": 26, "3": 22, "4": 3, "5": 2, "6": 2, "7 to 48": 20}, "modes_that_carry_the_most_heat": [{"branch": 3, "at": "q = (1/3, 0, 0)", "equivalent_wavevectors": 2, "frequency_cm-1": 34, "speed_km_per_s": 3.2, "lifetime_ps": 17, "percent_of_heat": 2.2}, {"branch": 3, "at": "q = (0, 1/9, 0)", "equivalent_wavevectors": 2, "frequency_cm-1": 22, "speed_km_per_s": 3.3, "lifetime_ps": 22, "percent_of_heat": 2.1}, {"branch": 1, "at": "q = (1/3, 1/9, 0)", "equivalent_wavevectors": 4, "frequency_cm-1": 20, "speed_km_per_s": 2.5, "lifetime_ps": 16, "percent_of_heat": 2.0}, {"branch": 2, "at": "q = (1/3, 1/9, 0)", "equivalent_wavevectors": 4, "frequency_cm-1": 27, "speed_km_per_s": 2.3, "lifetime_ps": 18, "percent_of_heat": 1.9}, {"branch": 2, "at": "q = (1/3, 1/9, −1/7)", "equivalent_wavevectors": 4, "frequency_cm-1": 29, "speed_km_per_s": 2.4, "lifetime_ps": 16, "percent_of_heat": 1.9}, {"branch": 3, "at": "q = (0, 1/9, 1/7)", "equivalent_wavevectors": 4, "frequency_cm-1": 35, "speed_km_per_s": 3.6, "lifetime_ps": 8.2, "percent_of_heat": 1.8}, {"branch": 3, "at": "q = (1/3, 0, −1/7)", "equivalent_wavevectors": 2, "frequency_cm-1": 31, "speed_km_per_s": 3.1, "lifetime_ps": 14, "percent_of_heat": 1.6}, {"branch": 2, "at": "q = (0, 1/9, 1/7)", "equivalent_wavevectors": 4, "frequency_cm-1": 20, "speed_km_per_s": 2.2, "lifetime_ps": 20, "percent_of_heat": 1.6}], "heat_capacity_weighted_anharmonic_linewidth_percent_of_frequency": 4.3, "cubic_forces_at_classical_thermal_displacements_percent_of_harmonic": 21, "four_phonon_percent_of_heat_carrying_phonons_scattering": 14, "tunnelling_percent_of_conductivity": 15}, "ground_state": {"method": "r²SCAN+rVV10", "program": "dft", "energy_above_hull_meV_per_atom": 0, "magnetic_order": "none"}, "notes_on_the_results": {"notes": ["The direction of the lowest principal value lies 2° from the normal to b and c.", "The conductivity would be 16% higher without four-phonon scattering, and 1% lower in the relaxation-time approximation.", "Our own correction for the longest sound waves, which phono3py's mesh samples poorly, gives 11% of the conductivity.", "Tunnelling isn't calculated again for the mean values without four-phonon scattering, with one isotope of each element and in grains, but is held at 0.28 W/(m K).", "By the fitted force constants, the lowest optical mode at Γ is 80 cm⁻¹, with 64% of its kinetic energy on Pd, 23% on O (11% on O3 and 11% on O2) and 13% on Se; and the lowest mode of the waves that double the cell, at the zone-boundary point q = (1, 0, 0), is 32 cm⁻¹, moving the atoms mostly along c, with 43% of its kinetic energy on Se, 34% on Pd and 23% on O. Under 40 cm⁻¹ the fit can be off by tens of cm⁻¹, and can hide a weak instability.", "At 600 K its phonons are strongly damped. Heat then also shifts their frequencies, which is left out, and can change the value by a third or more.", "A separate calculation of its harmonic spectrum, by frozen waves, found no imaginary mode at its own wavevectors."]}, "run_times": {"this_property": ["Drawing of randomly displaced supercells: 2 s on 4 vCPUs (AMD EPYC).", "r²SCAN+rVV10 single point, 90 runs: from 9 s (48 atoms, 2×2×2 k-mesh) to 61 s (80 atoms, 6 k-points) on 16 vCPUs, summing to 34 min.", "r²SCAN DFPT permittivity and Born charges with their ground state (16 atoms, 120 k-points, further k-points of its own for the field's response): 45 s on 16 vCPUs (AMD EPYC).", "phono3py and FourPhonon, phonon Boltzmann transport with three-phonon scattering and randomly sampled four-phonon processes, after a fit of force constants to given forces (16 atoms, 378 three-phonon q-points): 3.4 min on 16 vCPUs (Intel Xeon).", "Together these used 10 vCPU-hours."]}}